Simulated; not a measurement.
{"formula": "Ti4CrAu3", "space_group": "P4/mmm", "property": "magnetic ground state among collinear orders", "method": {"name": "r²SCAN", "program": "dft", "known_error": "On metals of V to Ni other than oxides and halides in our tests, it told rightly whether a magnet has a net moment or is an antiferromagnet in 82 of 96, made strong magnets' net moments 14% too large on average, and gave moments to 13 of 22 that have no magnetic order. Its competing phases and elements may have used any of our builds. Put on one zero, their energies agreed within 0.13 meV per atom in nine of ten, but about one magnetic run in fifty ended in another state."}, "notes": ["The moments are spins alone, and a site's is that within a sphere whose radius is about 0.4 of its atom's shortest bond.", "A label such as Ti1 counts that element's sites, in the structure's order.", "The values with spin–orbit coupling rest on a further run, with no atom moved and the spins started along c. All the others leave it out.", "r²SCAN puts the magnetic metals Cr, Fe and Co too low in energy beside many of their compounds, so one that has been made can seem unstable, most of all where that element is among its competing phases.", "Plain r²SCAN's moments in the antiferromagnetic metals that we tested were about right where the measured ones are large, but 1 to 2 μB too high where those are about 2 μB or less. Plain r²SCAN also gives moments, small or large, to many metals that have no magnetic order."], "caution": "Some of these results are doubtful; see the notes after them.", "structure": {"cell": {"a": 3.025, "c": 14.266}, "sites": [["Ti", "2g", 0, 0, 0.1054], ["Ti", "2g", 0, 0, 0.3678], ["Cr", "1c", 0.5, 0.5, 0], ["Au", "1d", 0.5, 0.5, 0.5], ["Au", "2h", 0.5, 0.5, 0.2312]], "relaxed_in": "r²SCAN", "starting_structure": "a calculated one from the Alexandria database"}, "values": {"magnetic_order": "antiferromagnetic", "kind_of_order_is_decided_in_this_method": false, "net_moment_μB_per_formula_unit": 0.0, "site_moments_μB": {"Ti1": [0.45, -0.45], "Ti2": [0.82, -0.82], "Cr": [1.63, -1.63]}, "with_spin_orbit": {"sizes_of_spin_moments_μB": {"Ti": {"from": 0.44, "to": 0.8}, "Cr": 1.61}}, "without_it_on_the_same_k_points": {"sizes_of_spin_moments_μB": {"Ti": {"from": 0.44, "to": 0.81}, "Cr": 1.62}}, "list_of_orders": [{"order": "the ground state's order (spins opposed in none of the Ti2–Ti2 pairs at 3.04 Å, all at 3.76 Å and all of the Cr–Ti2 pairs at 5.61 Å)", "energy_meV_per_magnetic_atom": -12.1}, {"order": "spins opposed in none of the Ti2–Ti2 pairs at 3.04 Å, all at 3.76 Å and half of the Cr–Ti2 pairs at 5.61 Å", "energy_meV_per_magnetic_atom": -10.6}, {"order": "spins opposed in none of the Ti2–Ti2 pairs at 3.04 Å, all at 3.76 Å and none of the Cr–Ti2 pairs at 5.61 Å", "energy_meV_per_magnetic_atom": -7.2}, {"order": "parallel spins", "energy_meV_per_magnetic_atom": 0}, {"order": "spins opposed in all of the Ti2–Ti2 pairs at 3.04 Å and all at 3.76 Å (0.4 μB on Ti and no moment on Cr)", "energy_meV_per_magnetic_atom": 112}]}, "ground_state": {"method": "r²SCAN", "program": "dft", "energy_above_hull_meV_per_atom": 67}, "notes_on_the_results": {"notes": ["By their coarse meshes of k-points, the list's energies can be several meV off.", "The magnetic order is undecided, since the lowest states are too close to rank with confidence. One of them has a net moment of 0.4 μB per formula unit, and the values are for another. Spins are parallel out to 3.02 Å, and opposed in all of the Ti2–Ti2 pairs at 3.77 Å and in none of the Cr–Cr pairs at 4.28 Å. That leaves out the Ti atoms with smaller moments. The spins form alternating (001) layers, 3.8 to 5.2 Å apart.", "This is the lowest state found from 16 collinear starts. The list's distances and energies, per magnetic atom, are from rougher runs with fewer k-points, on the structure relaxed from parallel spins. With the two compared states relaxed and with the full k-points, this state lies 11.3 meV per magnetic atom below parallel spins. The list leaves out further states, from −0.4 up. The atoms that count as magnetic here are half of the Ti and all of the Cr."]}}